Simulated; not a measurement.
{"film": "Rh", "face": "Rh(111)", "precursor": "Rh(CH2CHCH2)(CO)2", "co_reactants": ["N2O"], "about": "A calculated cycle of thermal atomic layer deposition (ALD), in growth on one face of the film itself, so it says nothing of nucleation on another material. Its values are calculated, and use a measurement only where they say so. The precursor and the process may never have been tried, and volatility wasn't calculated. * marks an adsorbed species, (g) a gas and (s) a solid. Formulas show which atoms are joined, and no multiple bonds.", "caveat": "In rev-vdW-DF2's tests of this slab with Cl, CO and an adatom, a finer k-mesh than the energies' moved an energy of adsorption by up to 0.01 eV (0.6%), a wider cell (where the site was the same) by 0.04 eV (2.1%), and more held layers by 0.06 eV (3.0%), where the percentages are of those energies' mean size. The clean slab has no moment in rev-vdW-DF2, but r²SCAN+rVV10 has a magnetic state that is 3 meV an atom lower, which isn't used.", "series": ["Thermal ALD on Rh(111) with N2O, in which the metal's precursor changes", "Thermal ALD on Rh(111) from Rh(CH2CHCH2)(CO)2, in which the co-reactant changes", "Thermal ALD from Rh(CH2CHCH2)(CO)2 and N2O, in which the film or its face changes"], "conditions": "Rh(CH2CHCH2)(CO)2 at 10 Pa for 2 s, then N2O at 100 Pa for 10 s, each followed by 5 s in vacuum.", "method": {"slab": "The slab was cut from the crystal at rev-vdW-DF2's lattice (a = 3.811 Å), and is 6.6 Å thick, with its lowest 50% of atoms held.", "dft": "Plane-wave PAW DFT in our DFT code. Each adsorbed fragment and each step was calculated alone on a slab about 11 to 14 Å wide. Learned potentials proposed poses and paths, and rev-vdW-DF2 gave the structures and the adsorbates' harmonic vibrations. r²SCAN+rVV10, optB88-vdW and RPBE are single points on those. optB88-vdW is close kin to rev-vdW-DF2, so their agreement shows little. RPBE has no dispersion, and can leave a molecule unbound on those structures, which acts as a false barrier to its landing, so its kinetics means little for bulky precursors.", "network": "The steps were listed by rule: the loss of each ligand, the scissions of small fragments, chosen transfers of H and of ligands, and the ways to volatile products. A step outside that list may be faster. A metal complex or silane that any of our cycles doses is taken only in the pose in which it lands, even where a step makes it on the face. Some have a form that is lower by 0.2 to about 2 eV, so such a step can be far too slow. A larger ligand breaks down only by the one or two routes that a rough search with the learned potential PET-MAD found easiest, and takes H in one order. That choice matters: for one Ru precursor, adding other cycles' carbon fragments cut the growth 7 to 600 times, and the precursor's own deposition thousands of times.", "rates": "Harmonic transition-state theory, on the adsorbates' own modes less a saddle's lowest, with those under 50 cm⁻¹ raised to that, and ideal gases with their full entropy. There's no tunnelling, and equivalent paths count once. Diffusion and a molecule's landing in its adsorbed state are assumed to have no barrier. An atom joins or leaves a solid, with no barrier, as a bare adatom. On a flat face a lone one usually lies well above the solid, so the last ligand may leave more easily at a real step or island. A metal atom can also do so with one of the face's O, as at a kink, and in a further run with one halogen. Either can give etching, which may or may not be real. Where DFT's layers of a compound film's own elements, or of Al or Zn, gather into islands, atoms also pass straight between those and the solids, which can speed etching as well as growth, though a step's values are a lone adatom's. Other atoms first have to leave theirs.", "simulation": "Our own mean-field rate equations, with 15 sites a nm² and nothing fitted to measurements, ran from the clean face for up to 100 cycles. Residues can go on building up for thousands, so even a growth that isn't marked as still changing may later fall, or stop. By-products never return, one with a metal, Si or B but no C or H leaves no faster than its vapour pressure in that functional allows (where it isn't also a reactant, and the calculated solids and 100 Pa of O2 can make it up; RPBE's is often many powers of ten above the others', and can give false etching), and the face keeps its structure. In a cycle, residues stay on top and block the face, and a solid that their chemical potentials favour is only noted. The precursor was also run by itself, on the steps that all its cycles on this face share, and once more with its metal's carbides, nitrides, oxides and phosphides free to grow and one atomic layer of the film within reach. Any carbon of its own can also become graphite, with no barrier, in a third such run, and in no other. In those three its own O, and its N except on a nitride, are crowded as its other fragments are. No other solid has a surface of its own, so the model can miss the growth of an oxide that ends a real window. The cycles ended sooner only where they repeated exactly, or were very slow to integrate. Any others are marked as still changing if their deposit varied by over 5% plus 0.005 atoms a nm² in the last 30, unless they swing. A swing's mean can depend on the time steps. Bare foreign adatoms that are under 1e-20 a site name no solid, unless the face also holds islands of them, or bare carbon chains.", "crowding": "A fragment's binding weakens as in DFT's layers of it, or of one with the same two or more atoms other than H, and steeply beyond the densest, which a small cell can make too sharp for a large ligand. Any other, and NH3, is raised by the layer's spreading pressure times its van der Waals footprint, and if it's volatile by at most its binding. Any attraction in DFT's layers is left out, unless single atoms gather into islands. A gas with a calculated vapour pressure counts as volatile above 1e-4 Pa, a sharp switch that can itself start or stop the growth. Only this cycle's own layers lend their curves, so another cycle on this face may crowd the same fragment differently. A molecule that may lie on top of the layer takes almost no room, so one that evaporates slowly can pile up past a layer. A metal complex's saddle is raised as its reactants are, and any other by the mean of its two sides. There are no hydrogen bonds between unlike species, so NH3 and H2O are hindered too much. In 5678 of our rev-vdW-DF2 calculations of a fragment or a saddle in a layer of another, made after this rule was chosen, the mean rise was 0.52 eV, and 0.80 eV by this rule, whose mean error was 0.50 eV (77% of the rises' mean size). 40% of those layers were of O, CO, Cl or F, and 75% on pure metals. A full layer can jam, since a step's products need their whole size in it, which can give a false lack of growth. Growth can be very sensitive to those sizes: making one residue 7% smaller cut one cycle's a hundredfold, and giving fragments that differ only in H their own sizes, in place of one, moved some onsets by over 200 K, in several functionals alike. The model also assumes that H crowds only H, that bare metal atoms crowd only each other, that a co-reactant's own O, N, halogen, Si, B, Al or Zn species crowd only each other (but for O beside a halide or oxide precursor), and that all the rest crowd each other. In DFT's layers those groups do crowd each other. The assumption stands in for a real layer's defects and for reactions on top of it, so the groups' amounts can add up to more than a real face holds. One further run has a single group. Where a layer was calculated in two cells, and its lone fragment binds more strongly in the wider one than in the narrower, that gain is left out, as is any smaller repulsion."}, "checks_against_measurements": ["This model missed our pass mark against published processes (70% of each outcome right, and temperatures within 50 K, better than guessing their median and 75% in order). So did an earlier version, whose cases guided its changes. It ran at its own doses, on flat faces, and is fitted to no case, but wasn't built blind to any. Growth counted, self-limited or not, at any temperature that the paper tried, unless one foreign solid stayed favoured. The figures are rev-vdW-DF2's. Its new cases are too few for a pass. Of 6 processes that grew the metal, it grew it in 3, but all of those are just old cases with one more dose. In 6 that grew an oxide or a nitride, it grew no metal, but nothing else either. For 7 precursors, its temperatures of decomposition were a mean 219 K from the published ones (42% of the absolute temperature; +162 K with its sign), or 120 K (23%; +40 K) if their carbon can become graphite, against 85 K for guessing their median. Many of the published ones are only upper bounds, and one is disputed. On the old cases, which are no test of the changes, it grew the metal in 19 of the 24 that did (RPBE in 4, and rev-vdW-DF2 in 2 if every adsorbate crowds every other), and wrongly in 3 of the 11 that didn't. It was off by 78 K (16%; +58 K) in 18 lowest reported temperatures of growth, against 47 K for guessing, and by 267 K (50%; +255 K) in 8 of decomposition, or 126 K (24%; +37 K) with graphite, against 86 K. Temperatures outside 50 to 650 °C count as those ends, and without graphite 9 of the 15 precursors didn't decompose below 650 °C. Most of the processes that grew the metal burn the ligands of Ru, Rh or Ir, and none confirms the model's growth from a chloride, or of a silicide or an aluminide.", "Against the tabulated enthalpies of 26 whole reactions of 12 precursors (halides, carbonyls and RuO₄), for each molecule of precursor, the mean absolute error was 1.57 eV (47% of the mean size) in rev-vdW-DF2, 1.59 (47%) in r²SCAN+rVV10, 1.94 (57%) in optB88-vdW and 1.76 (52%) in RPBE. Every one was too far uphill in every method, so the methods' spread doesn't show this error. VASP repeated three of them in all but RPBE, and was a further 0.05 to 0.36 eV uphill (2% to 13% of the error). In rev-vdW-DF2, 93 differences between them of over 0.3 eV (5.1 on average) were 15% off, and 95% had the right sign. So rev-vdW-DF2 missed our pass mark (0.5 eV and 15%). For 3 that burn two precursors' ligands, the mean absolute error was 5.53 eV (8.9% of the mean size) in rev-vdW-DF2, 4.46 (7.1%) in r²SCAN+rVV10, 5.67 (9.1%) in optB88-vdW and 4.88 (7.8%) in RPBE. So rev-vdW-DF2 missed our pass mark (the same).", "Against 15 barriers of small molecules on Ru, Rh, Ir and NiAl, derived from measurements (three are those of functionals that match molecular beams, one of them RPBE), the mean absolute error was 0.41 eV (46% of the mean size) in rev-vdW-DF2, 0.50 (55%) in r²SCAN+rVV10, 0.35 (39%) in optB88-vdW and 0.16 (18%) in RPBE. On average rev-vdW-DF2 put the 7 from the gas 0.56 eV (77%) too low, the 5 splittings on the surface 0.29 eV (31%) too low and the 3 recombinations 0.28 eV (22%) too high. In rev-vdW-DF2, 29 differences between them of over 0.2 eV (0.87 on average) were 58% off, and 86% had the right sign. So rev-vdW-DF2 missed our pass mark (0.2 eV and 25%, with differences under 50% off and 85% right in sign). RPBE met it. Trends between faces are barely tested. No measured case had a halogen, a precursor or a large ligand, or was on Mo or a silicide.", "Against 9 binding energies of H, O and small molecules on Ru, Rh and Ir, derived from measurements, the mean absolute error was 0.33 eV (29% of the mean size) in rev-vdW-DF2, 0.49 (43%) in r²SCAN+rVV10, 0.33 (29%) in optB88-vdW and 0.29 (25%) in RPBE. In rev-vdW-DF2, all of them were too strong. RPBE's error is mostly that of NH₃ and two alkanes, which it binds too weakly or not at all. In rev-vdW-DF2, 7 differences between them of over 0.2 eV (0.61 on average) were 25% off, and 100% had the right sign. So rev-vdW-DF2 missed our pass mark (0.2 eV and 25%, with differences under 50% off and 85% right in sign). Trends between faces are barely tested. No measured case had a halogen, a precursor or a large ligand, or was on Mo or a compound."], "this_network": {"fragments": 69, "steps": {"with a saddle": 130, "with an estimated top": 2, "left out for want of a value": 1}, "layers": 17, "left_out": ["CH2* + O* → CH* + OH*"]}, "how_steps_are_given": "Each functional's list is the reaction energy and the barrier (electronic, in eV), and log10 of the rate constant per second at 200, 300 and 400 °C. All are for the bare face, and count from reactants that lie apart, so crowding changes them. A rate is the constant times each reactant's coverage, and a landing's is for one site at its dose's pressure. The bonds and the prefactor are rev-vdW-DF2's, and the prefactor goes with the electronic barrier at 300 °C. The lists of fastest steps rank only scissions, chosen transfers and desorption, and not additions or most other reverse steps, which may be faster.", "cycle": {"simulation": "rev-vdW-DF2's at 225 °C", "outcome": "self-limited growth, with solid C favoured", "its last cycle's balance for each Rh atom, to two figures, without traces but with side reactions, which an endless supply of gas can make huge": "Rh(CH2CHCH2)(CO)2(g) + 4.6 N2O(g) → Rh(s) + 2.4 CO2(g) + 0.7 C2H2(g) + 1.2 CO(g) + 1.2 H2(g) + 4.6 N2(g) + 0.62 H2O(g)", "doubt": "For its gases to leave at 225 °C, the model's crowding has to weaken their binding: C2H2's by at least 1.0 eV. On a real face they may stay, or react in another way.", "route": "One closed route along that cycle's net flows, for one unit of Rh. Others run beside it, so its net reaction needn't be the balance. On balance this route takes up no N2O.", "net": {"reaction": "Rh(CH2CHCH2)(CO)2(g) → Rh(s) + 3/2 C2H2(g) + 2 CO(g) + H2(g)", "electronic energy, and free energy at 200, 300 and 400 °C with each gas at 1 bar, in eV": {"rev-vdW-DF2": [4.58, 1.88, 1.4, 0.92], "r²SCAN+rVV10": [4.89, 2.19, 1.71, 1.23], "optB88-vdW": [4.47, 1.76, 1.28, 0.8], "RPBE": [4.52, 1.82, 1.34, 0.86]}, "agreement": "The functionals agree on the sign at 300 °C, where they differ by up to 0.43 eV, or 30% of its mean size.", "by_other_methods": {"about": "Enthalpy at 298 K, partly from measurement. The gases and the solid's free atoms are in each method, in Gaussians, with rev-vdW-DF2's vibrations. The atoms condense by their elements' measured enthalpies of sublimation (CRC Handbook, 2000), and a compound forms from its elements in rev-vdW-DF2. It has no spin–orbit coupling, whose lowering of a heavy atom would put deposition further downhill. No rate or simulation uses it. Against the tabulated enthalpies of 12 reductions of gaseous halides and oxides by H₂, the mean absolute error was 0.46 eV (20% of the mean size) in ωB97M-V, 0.55 (23%) in ωB97M(2) and 0.35 (15%) in CCSD(T). So ωB97M-V missed our pass mark (0.5 eV and 15%). On the 26 reactions by which the slabs' methods were checked, the mean absolute error was 0.72 eV (21% of the mean size) in ωB97M-V, 0.85 (25%) in ωB97M(2) and 0.32 (9.4%) in CCSD(T). On the 3 that burn ligands, the mean absolute error was 1.68 eV (2.7% of the mean size) in ωB97M-V, 1.68 (2.7%) in ωB97M(2) and 0.32 (2.1%) in CCSD(T) (on the 1 that gave a value). No scored case had Rh or Ir.", "enthalpy_at_25_°C_eV": {"CCSD(T)": 3.33, "ωB97M-V": 3.06, "ωB97M(2)": 3.64}}}, "doses": [{"dose": "Rh(CH2CHCH2)(CO)2", "sum": "Rh(CH2CHCH2)(CO)2(g) → Rh(s) + 3/2 C2H2(g) + 2 CO(g) + H2(g)", "steps": [{"step": "Rh(CH2CHCH2)(CO)2(g) → Rh(CH2CHCH2)(CO)2*", "rev-vdW-DF2": [-3.27, 0.0, 3.8, 3.7, 3.7], "r²SCAN+rVV10": [-3.78, 0.0, 3.8, 3.7, 3.7], "optB88-vdW": [-3.25, 0.0, 3.8, 3.7, 3.7], "RPBE": [-1.63, 0.0, 3.8, 3.7, 3.7]}, {"step": "Rh(CH2CHCH2)(CO)2* → Rh(CH2CHCH2)(CO)* + CO*", "rev-vdW-DF2": [-0.11, 0.25, 10.7, 11.1, 11.5], "r²SCAN+rVV10": [-0.1, 0.24, 10.8, 11.3, 11.6], "optB88-vdW": [-0.07, 0.26, 10.6, 11.1, 11.4], "RPBE": [-0.14, 0.22, 11.1, 11.5, 11.7], "bonds_at_the_saddle": "Rh–C 2.76 Å", "log10_prefactor": 13.4}, {"step": "Rh(CH2CHCH2)(CO)* → Rh(CH2CHCH2)* + CO*", "rev-vdW-DF2": [0.08, 0.19, 10.6, 11.0, 11.2], "r²SCAN+rVV10": [0.12, 0.2, 10.5, 10.9, 11.1], "optB88-vdW": [0.13, 0.2, 10.5, 10.9, 11.1], "RPBE": [0.06, 0.21, 10.4, 10.8, 11.1], "bonds_at_the_saddle": "Rh–O 3.15 Å", "log10_prefactor": 12.6}, {"step": "Rh(CH2CHCH2)* → Rh* + CH2CHCH2*", "rev-vdW-DF2": [0.16, 0.38, 8.5, 9.1, 9.5], "r²SCAN+rVV10": [0.1, 0.34, 9.0, 9.5, 9.8], "optB88-vdW": [0.17, 0.41, 8.1, 8.8, 9.2], "RPBE": [0.56, 0.82, 3.8, 5.2, 6.2], "bonds_at_the_saddle": "Rh–C 2.18 Å", "log10_prefactor": 12.4}, {"step": "CH2CHCH2* → CH2CHCH* + H*", "rev-vdW-DF2": [0.06, 0.53, 8.2, 9.0, 9.5], "r²SCAN+rVV10": [0.0, 0.5, 8.6, 9.3, 9.8], "optB88-vdW": [0.17, 0.66, 6.9, 7.9, 8.6], "RPBE": [0.19, 0.68, 6.7, 7.7, 8.4], "bonds_at_the_saddle": "C–H 1.60 Å", "log10_prefactor": 13.7}, {"step": "CH2CHCH* → CH2CHC* + H*", "rev-vdW-DF2": [-0.22, 0.32, 10.7, 11.1, 11.4], "r²SCAN+rVV10": [-0.28, 0.3, 10.9, 11.3, 11.5], "optB88-vdW": [-0.15, 0.4, 9.9, 10.4, 10.8], "RPBE": [-0.17, 0.38, 10.1, 10.6, 11.0], "bonds_at_the_saddle": "C–H 1.57 Å", "log10_prefactor": 13.9}, {"step": "CH2CHC* → CHCHC* + H*", "rev-vdW-DF2": [0.02, 0.55, 8.4, 9.2, 9.8], "r²SCAN+rVV10": [-0.09, 0.49, 9.1, 9.8, 10.3], "optB88-vdW": [0.13, 0.66, 7.2, 8.2, 9.0], "RPBE": [0.15, 0.68, 7.0, 8.1, 8.9], "bonds_at_the_saddle": "C–H 1.58 Å", "log10_prefactor": 14.1}, {"step": "CHCHC* → CHC* + CH*", "rev-vdW-DF2": [-0.07, 1.14, 2.0, 4.1, 5.5], "r²SCAN+rVV10": [-0.16, 1.19, 1.5, 3.6, 5.1], "optB88-vdW": [0.0, 1.17, 1.7, 3.8, 5.2], "RPBE": [-0.01, 1.18, 1.6, 3.7, 5.2], "bonds_at_the_saddle": "C–C 2.00 Å", "log10_prefactor": 14.1}, {"step": "CHC* + H* → C2H2*", "rev-vdW-DF2": [-0.27, 0.7, 6.0, 7.3, 8.3], "r²SCAN+rVV10": [-0.17, 0.75, 5.4, 6.8, 7.8], "optB88-vdW": [-0.4, 0.7, 6.0, 7.3, 8.3], "RPBE": [-0.39, 0.7, 6.0, 7.3, 8.2], "bonds_at_the_saddle": "C–H 1.61 Å", "log10_prefactor": 13.5}, {"step": "CO* → CO(g)", "times": "2", "rev-vdW-DF2": [2.1, 2.1, -5.7, -1.9, 0.7], "r²SCAN+rVV10": [2.3, 2.3, -7.8, -3.7, -0.8], "optB88-vdW": [2.0, 2.0, -4.6, -1.0, 1.5], "RPBE": [1.58, 1.58, -0.2, 2.7, 4.6], "log10_prefactor": 16.6}, {"step": "2 CH* → C2H2*", "times": "1/2", "rev-vdW-DF2": [0.46, 1.14, 0.6, 2.8, 4.3], "r²SCAN+rVV10": [0.57, 1.21, -0.1, 2.1, 3.7], "optB88-vdW": [0.4, 1.13, 0.7, 2.9, 4.4], "RPBE": [0.4, 1.13, 0.8, 2.9, 4.4], "bonds_at_the_saddle": "C–C 2.31 Å", "log10_prefactor": 12.8}, {"step": "C2H2* → C2H2(g)", "times": "3/2", "rev-vdW-DF2": [2.86, 2.86, -13.0, -7.8, -4.2], "r²SCAN+rVV10": [3.15, 3.15, -16.1, -10.4, -6.4], "optB88-vdW": [2.71, 2.71, -11.5, -6.6, -3.1], "RPBE": [2.1, 2.1, -5.0, -1.2, 1.5], "log10_prefactor": 17.3}, {"step": "2 H* → H2*, with no saddle by assumption", "note": "Many starts of H2* fell apart as they relaxed on the learned potential PET-MAD, so the simulation lets it split and rejoin with no saddle, beside any path that has one. DFT didn't test that.", "reaction_energy_eV": {"rev-vdW-DF2": 0.57, "r²SCAN+rVV10": 0.62, "optB88-vdW": 0.53, "RPBE": 0.53}}, {"step": "H2* → H2(g)", "rev-vdW-DF2": [0.47, 0.47, 9.4, 10.2, 10.7], "r²SCAN+rVV10": [0.65, 0.65, 7.4, 8.6, 9.3], "optB88-vdW": [0.39, 0.39, 10.3, 10.9, 11.3], "RPBE": [0.22, 0.22, 12.0, 12.3, 12.6], "log10_prefactor": 14.3}, {"step": "Rh* → Rh(s)", "reaction_energy_eV": {"rev-vdW-DF2": -1.55, "r²SCAN+rVV10": -1.62, "optB88-vdW": -1.47, "RPBE": -1.36}}]}]}, "competing_reactions": {"fastest_steps_of_each_reactant_and_ligand": {"Rh(CH2CHCH2)(CO)2*": [{"step": "Rh(CH2CHCH2)(CO)2* → Rh(CH2CHCH2)(CO)* + CO*", "values": "as above"}, {"step": "Rh(CH2CHCH2)(CO)2* → Rh(CO)2* + CH2CHCH2*", "note": "Its top is the highest of several saddles.", "rev-vdW-DF2": [-0.18, 0.53, 7.6, 8.4, 9.0], "r²SCAN+rVV10": [-0.3, 0.5, 7.9, 8.7, 9.2], "optB88-vdW": [-0.08, 0.61, 6.8, 7.8, 8.4], "RPBE": [0.23, 0.93, 3.4, 4.9, 6.0], "bonds_at_the_saddle": "Rh–C 2.20 Å", "log10_prefactor": 13.1}, {"step": "Rh(CH2CHCH2)(CO)2* → Rh(CH2CHCH)(CO)2* + H*", "rev-vdW-DF2": [-0.18, 0.69, 6.8, 7.7, 8.4], "r²SCAN+rVV10": [-0.32, 0.57, 8.0, 8.7, 9.3], "optB88-vdW": [-0.02, 0.89, 4.6, 5.9, 6.8], "RPBE": [0.27, 1.21, 1.2, 3.1, 4.5], "bonds_at_the_saddle": "C–H 1.56 Å", "log10_prefactor": 13.8}, {"step": "Rh(CH2CHCH2)(CO)2* → Rh(CH2CHCH2)(CO)2(g)", "rev-vdW-DF2": [3.27, 3.27, -15.7, -9.8, -5.7], "r²SCAN+rVV10": [3.78, 3.78, -21.2, -14.3, -9.5], "optB88-vdW": [3.25, 3.25, -15.5, -9.7, -5.5], "RPBE": [1.63, 1.63, 1.7, 4.6, 6.6], "log10_prefactor": 18.9}], "N2O*": [{"step": "N2O* → N2* + O*", "rev-vdW-DF2": [-2.52, 0.21, 11.7, 12.1, 12.3], "r²SCAN+rVV10": [-2.7, 0.24, 11.3, 11.8, 12.1], "optB88-vdW": [-2.65, 0.1, 12.8, 13.0, 13.1], "RPBE": [-2.58, 0.17, 12.1, 12.4, 12.6], "bonds_at_the_saddle": "N–O 1.54 Å", "log10_prefactor": 13.9}, {"step": "N2O* → N2O(g)", "rev-vdW-DF2": [0.6, 0.6, 10.1, 11.2, 11.9], "r²SCAN+rVV10": [0.79, 0.79, 8.1, 9.5, 10.5], "optB88-vdW": [0.57, 0.57, 10.4, 11.4, 12.1], "RPBE": [-0.22, 0.0, 13.0, 13.1, 13.1], "log10_prefactor": 16.5}, {"step": "N2O* → NO* + N*", "rev-vdW-DF2": [-1.91, 0.2, 10.8, 11.1, 11.3], "r²SCAN+rVV10": [-2.05, 0.16, 11.2, 11.4, 11.6], "optB88-vdW": [-1.86, 0.19, 10.8, 11.1, 11.3], "RPBE": [-1.74, 0.37, 8.9, 9.6, 10.0], "bonds_at_the_saddle": "N–N 1.62 Å", "log10_prefactor": 12.8}], "CH2CHCH2*": [{"step": "CH2CHCH2* → CH2CHCH* + H*", "values": "as above"}, {"step": "CH2CHCH2* + O* → CH2CHCH* + OH*", "rev-vdW-DF2": [0.35, 1.48, -1.2, 1.3, 3.0], "r²SCAN+rVV10": [0.28, 1.54, -1.8, 0.8, 2.6], "optB88-vdW": [0.43, 1.61, -2.6, 0.1, 2.0], "RPBE": [0.49, 1.65, -3.0, -0.2, 1.7], "bonds_at_the_saddle": "C–H 1.45 Å, H–O 1.30 Å", "log10_prefactor": 14.3}], "CO*": [{"step": "CO* → CO(g)", "values": "as above"}, {"step": "CO* → C* + O*", "rev-vdW-DF2": [0.96, 2.8, -16.9, -11.8, -8.2], "r²SCAN+rVV10": [0.79, 2.83, -17.2, -12.1, -8.4], "optB88-vdW": [1.0, 2.84, -17.4, -12.2, -8.5], "RPBE": [1.24, 3.04, -19.5, -13.9, -10.0], "bonds_at_the_saddle": "C–O 1.86 Å", "log10_prefactor": 12.8}]}, "the_precursor_alone": {"about": "One dose and purge of the precursor on the clean face at 400 °C, in rev-vdW-DF2's simulation.", "gases_given_off_less_taken_up_per_nm2": {"CO(g)": 610, "C2H2(g)": 450, "H2(g)": 310, "Rh(CH2CHCH2)(CO)2(g)": -300, "CH3CHCH2(g)": 0.23}, "left_on_each_nm2": {"CCHC*": 3.6, "C2*": 0.52, "C*": 0.12}, "one_of_its_routes": "Rh(CH2CHCH2)(CO)2(g) → Rh(s) + 3/2 C2H2(g) + 2 CO(g) + H2(g)", "steps": [{"step": "Rh(CH2CHCH2)(CO)2(g) → Rh(CH2CHCH2)(CO)2*", "values": "as above"}, {"step": "Rh(CH2CHCH2)(CO)2* → Rh(CH2CHCH2)(CO)* + CO*", "values": "as above"}, {"step": "Rh(CH2CHCH2)(CO)* → Rh(CH2CHCH2)* + CO*", "values": "as above"}, {"step": "Rh(CH2CHCH2)* → Rh* + CH2CHCH2*", "values": "as above"}, {"step": "CH2CHCH2* → CH2CHCH* + H*", "values": "as above"}, {"step": "CH2CHCH* → CH2CHC* + H*", "values": "as above"}, {"step": "CH2CHC* → CHCHC* + H*", "values": "as above"}, {"step": "CHCHC* → CCHC* + H*", "rev-vdW-DF2": [0.23, 0.75, 6.4, 7.6, 8.4], "r²SCAN+rVV10": [0.19, 0.75, 6.4, 7.6, 8.4], "optB88-vdW": [0.32, 0.84, 5.5, 6.8, 7.8], "RPBE": [0.29, 0.81, 5.8, 7.1, 8.0], "bonds_at_the_saddle": "C–H 1.63 Å", "log10_prefactor": 14.2}, {"step": "CCHC* → CHC* + C*", "rev-vdW-DF2": [-0.02, 1.13, 2.1, 4.2, 5.6], "r²SCAN+rVV10": [-0.18, 1.13, 2.2, 4.2, 5.6], "optB88-vdW": [0.04, 1.13, 2.2, 4.2, 5.6], "RPBE": [0.07, 1.18, 1.6, 3.7, 5.2], "bonds_at_the_saddle": "C–C 2.15 Å", "log10_prefactor": 14.1}, {"step": "CHC* + H* → C2H2*", "values": "as above"}, {"step": "CO* → CO(g)", "times": "2", "values": "as above"}, {"step": "C* + H* → CH*", "rev-vdW-DF2": [-0.28, 0.74, 5.5, 6.9, 7.8], "r²SCAN+rVV10": [-0.17, 0.82, 4.7, 6.2, 7.3], "optB88-vdW": [-0.35, 0.74, 5.5, 6.9, 7.9], "RPBE": [-0.37, 0.73, 5.6, 7.0, 8.0], "bonds_at_the_saddle": "C–H 1.61 Å", "log10_prefactor": 13.4}, {"step": "2 CH* → C2H2*", "times": "1/2", "values": "as above"}, {"step": "C2H2* → C2H2(g)", "times": "3/2", "values": "as above"}, {"step": "2 H* → H2*, with no saddle by assumption", "values": "as above"}, {"step": "H2* → H2(g)", "values": "as above"}, {"step": "Rh* → Rh(s)", "values": "as above"}]}, "by_thermodynamics": {"about": "Each reactant's most favourable overall reaction by itself or with the film, whatever its rate, among the calculated solids and this network's gases, by rev-vdW-DF2's free energy at 300 °C.", "Rh(CH2CHCH2)(CO)2": {"reaction": "Rh(CH2CHCH2)(CO)2(g) → Rh(s) + 11/4 C(s) + CO2(g) + 5/4 CH4(g)", "electronic energy, and free energy at 200, 300 and 400 °C with each gas at 1 bar, in eV": {"rev-vdW-DF2": [-2.98, -3.39, -3.47, -3.55], "r²SCAN+rVV10": [-3.1, -3.51, -3.59, -3.67], "optB88-vdW": [-2.92, -3.33, -3.41, -3.49], "RPBE": [-2.18, -2.58, -2.67, -2.74]}, "agreement": "The functionals agree on the sign at 300 °C, where they differ by up to 0.92 eV, or 28% of its mean size."}, "N2O": {"reaction": "1/2 Rh(s) + N2O(g) → 1/2 RhO2(s) + N2(g)", "electronic energy, and free energy at 200, 300 and 400 °C with each gas at 1 bar, in eV": {"rev-vdW-DF2": [-1.69, -1.63, -1.61, -1.59], "r²SCAN+rVV10": [-1.93, -1.86, -1.84, -1.83], "optB88-vdW": [-1.89, -1.82, -1.8, -1.79], "RPBE": [-1.31, -1.25, -1.23, -1.21]}, "agreement": "The functionals agree on the sign at 300 °C, where they differ by up to 0.61 eV, or 38% of its mean size."}}, "decomposition_in_the_gas": {"method": "Single points in Gaussian bases in our DFT code, on PBE0-D3(BJ) structures, for the single steps that a search with the learned potential OrbMol-v2 found likeliest. Saddles have transition-state theory's rates, and bonds that break without one a ceiling, from rejoining at every collision. The rates are for 10 Pa of the vapour in 100 Pa of N2, and are forward ones alone, so less is lost where the products rejoin. Surfaces, chains and routes of several steps aren't counted, and can be far faster. Against 5 measured rates of silanes' and aluminium alkyls' eliminations at high pressure, the rates were off by a mean factor of 18.1 in ωB97M-V, 19.8 in PBE0-D3(BJ) and 86.0 in r²SCAN-D4. As free-energy barriers, in ωB97M-V, 8 differences between them of over 0.2 eV (0.68 on average) were 29% off, and 100% had the right sign. So ωB97M-V missed our pass mark (tenfold, with differences under 50% off and 85% right in sign). No transition metal's rate was checked, nor the slowing at low pressure. These rates aren't in the simulation.", "Rh(CH2CHCH2)(CO)2": {"fastest_at_400_°C": "Rh(CH2CHCH2)(CO)2 → Rh(CH2CHCH2)(CO) + CO", "log10 of a ceiling on the calculated channels' forward rate per second at 200, 300 and 400 °C": {"ωB97M-V": [-1.3, 1.8, 3.7], "PBE0-D3(BJ)": [-3.8, 0.0, 2.5], "r²SCAN-D4": [-5.3, -1.3, 1.5], "ωB97M(2)": [-3.3, 0.4, 2.8], "CCSD(T)": [-2.2, 1.2, 3.3]}}, "N2O": {"fastest_at_400_°C": "N2O → N2 + O", "doubts": ["Some of these results are doubtful; see the notes after them."], "log10 of a ceiling on the calculated channels' forward rate per second at 200, 300 and 400 °C": {"ωB97M-V": [-8.2, -5.2, -3.2], "PBE0-D3(BJ)": [-12.3, -8.5, -5.9], "r²SCAN-D4": [-14.2, -10.2, -7.3], "ωB97M(2)": [-8.5, -5.5, -3.4], "CCSD(T)": [-7.4, -4.6, -2.6]}, "notes_on_the_results": {"doubts": ["The fastest channel, N2O → N2 + O, needs a change of spin, so its real rate may be lower by many powers of ten."]}}}}, "simulated_growth": {"about": "Simulated every 25 °C. Growth is the metal's atoms a nm² in the last cycle, and counts from 0.15. It's unlimited, as in chemical vapour deposition, if it's over 30 or if a dose of the precursor by itself still deposits over a quarter as much after 200 to 1,900 s of it, on the shared steps, which lack any traps or routes that this cycle's add. That deposit may then still be changing, by tenfold or more. What one reactant deposits otherwise is named at about that share, and etching is a net loss of the metal. Such rates assume an endless supply of gas. Self-limited growth needn't be saturated, since the cycle may clear the residues that stop a reactant by itself. A window is where growth is self-limited, the metal's share of the deposit is within 9 at.% of the film's, the precursor doesn't go on depositing with its residues, and no foreign solid is named. One is named only if it's favoured at the end of every dose (in unlimited growth, of the precursor's), among the elements and the incomplete set of compounds, nearly all binary, that were calculated. The face also has to hold over one atom a nm² of each of its foreign elements, even if only in whole ligands, so a solid may be favoured within a window too. Of several, the one that gains most for each of its atoms is named, though another may be more stable. All four functionals put every checked deposition from a halide, a carbonyl or RuO4 too far uphill, by about half of its enthalpy's mean size, so a lack of growth, or etching, may be false even where they agree.", "doubt": "The precursor's carbon has no sink in the model's main runs, so any that stays shuts the face, and limits the growth by assumption. A lack of deposition by the precursor alone, or a window's upper end, is therefore no sign that it's stable. In the other limit, if its carbon can also become graphite with no barrier, which may be too easy, the precursor alone first goes on depositing at 200 °C in rev-vdW-DF2. Only bare C atoms and chains become graphite, so any other fragments can jam the face, and delay that by over 100 K.", "rev-vdW-DF2": {"°C": [100, 150, 200, 250, 300, 350, 400], "Rh in a cycle": [0, 0, 0.27, 5.0, 16, 80, 300], "Rh from the precursor alone, with no sink for its carbon": [0, 0, 0.053, 1.2, 13, 77, 300], "Rh from the precursor alone, if its residues can form solids, and its carbon graphite, with no barrier": [0, 0, 4.1, 6.1, 40, 430, 3400], "still_changing_in_the_last_cycle": "225 °C", "C left in broken ligands by its first dose": [7.2, 12, 12, 12, 12, 12, 12], "at_175_°C_where_the_cycles_give_no_growth": {"left_on_each_nm2": {"O*": 7.3, "CCHC*": 4.0, "N*": 0.32, "NO*": 0.32}, "most_limiting_step": "CHC* + O* → CHCO*, in the dose and purge of N2O. Its barrier on the bare face is 1.61 eV. Made ten times faster both ways, it raises the growth a few cycles later from 0.027 to 0.094, the most of 29 tried that pile up no residue. Over the last 20 of 200 more cycles the mean growth is 0.16 with that haste, and 0.026 without."}}, "r²SCAN+rVV10": {"outcomes": {"50 to 200 °C": "no growth of Rh, with solid C favoured", "225 to 650 °C": "unlimited growth, with solid C favoured"}, "°C": [100, 150, 200, 250, 300, 350, 400], "Rh in a cycle": [0, 0, 0.063, 1.6, 9.6, 49, 220], "Rh from the precursor alone, with no sink for its carbon": [0.009, 0, 0.043, 0.53, 6.2, 46, 220], "Rh from the precursor alone, if its residues can form solids, and its carbon graphite, with no barrier": [0.009, 0, 0.085, 5.0, 18, 170, 1400], "still_changing_in_the_last_cycle": "150 °C", "C left in broken ligands by its first dose": [7.1, 7.9, 12, 12, 12, 12, 12], "at_200_°C_where_the_cycles_give_no_growth": {"left_on_each_nm2": {"O*": 6.3, "CCHC*": 4.2, "N*": 1.1, "NO*": 0.75}, "most_limiting_step": "CCHC* → CHC* + C*, in the dose and purge of N2O. Its barrier on the bare face is 1.13 eV. Made ten times faster both ways, it raises the growth a few cycles later from 0.063 to 0.2, the most of 26 tried that pile up no residue. Over the last 20 of 200 more cycles the mean growth is 0.22 with that haste, and 0.062 without."}}, "optB88-vdW": {"°C": [100, 150, 200, 250, 300, 350, 400], "Rh in a cycle": [0, 0.029, 1.4, 8.6, 73, 610, 3100], "Rh from the precursor alone, with no sink for its carbon": [0, 0.0088, 0.18, 4.6, 69, 610, 3100], "Rh from the precursor alone, if its residues can form solids, and its carbon graphite, with no barrier": [0, 0.0099, 4.2, 9.3, 90, 940, 6900], "C left in broken ligands by its first dose": [7.5, 12, 12, 12, 12, 12, 12], "at_150_°C_where_the_cycles_give_no_growth": {"left_on_each_nm2": {"O*": 8.0, "CCHC*": 4.0}, "most_limiting_step": "CHCHC* → CHC* + CH*, in the dose and purge of Rh(CH2CHCH2)(CO)2. Its barrier on the bare face is 1.17 eV. Made ten times faster both ways, it raises the growth a few cycles later from 0.029 to 0.15, the most of 32 tried that pile up no residue. Over the last 20 of 200 more cycles the mean growth is 0.16 with that haste, and 0.029 without."}}, "RPBE": {"outcomes": {"50 to 175 °C": "no growth of Rh, with solid C favoured", "200 to 650 °C": "unlimited growth, with solid C favoured"}, "°C": [100, 150, 200, 250, 300, 350, 400], "Rh in a cycle": [0, 0.024, 0.59, 9.4, 65, 180, 370], "Rh from the precursor alone, with no sink for its carbon": [0, 0.015, 0.54, 9.2, 64, 180, 360], "Rh from the precursor alone, if its residues can form solids, and its carbon graphite, with no barrier": [0, 0.043, 4.3, 22, 390, 9000, 140000], "C left in broken ligands by its first dose": [8.1, 10, 10, 9.8, 8.8, 7.5, 6.5], "at_175_°C_where_the_cycles_give_no_growth": {"left_on_each_nm2": {"O*": 4.0, "CCHC*": 3.6}, "most_limiting_step": "CCHC* → CHC* + C*, in the dose and purge of Rh(CH2CHCH2)(CO)2. Its barrier on the bare face is 1.18 eV. Made ten times faster both ways, it raises the growth a few cycles later from 0.12 to 0.41, the most of 16 tried that pile up no residue. Over the last 20 of 200 more cycles the mean growth is 0.41 with that haste, and 0.12 without."}}, "rev-vdW-DF2, if every adsorbate crowds every other": {"50 to 175 °C": "no growth of Rh, with solid C favoured", "200 to 650 °C": "unlimited growth, with solid C favoured"}}, "one_simulated_cycle": {"about": "Cycle 100 of rev-vdW-DF2's simulation at 225 °C, on each nm². Only the largest amounts are given.", "doses": [{"dose": "Rh(CH2CHCH2)(CO)2", "gases_given_off_less_taken_up": {"CO(g)": 1.5, "H2(g)": 1.4, "Rh(CH2CHCH2)(CO)2(g)": -1.3, "CO2(g)": 1.1, "C2H2(g)": 0.88, "H2O(g)": 0.42}, "left_after_its_purge": {"NO*": 4.0, "CCHC*": 4.0, "O*": 1.8, "N*": 0.24}}, {"dose": "N2O", "gases_given_off_less_taken_up": {"N2O(g)": -5.8, "N2(g)": 5.8, "CO2(g)": 1.9, "H2O(g)": 0.36, "HCN(g)": 0.03, "H2(g)": 0.012, "NO(g)": 0.0071}, "left_after_its_purge": {"NO*": 4.1, "O*": 3.4, "CCHC*": 3.0, "C*": 0.85, "N*": 0.24, "CH*": 0.23}}], "atoms_still_piling_up_in_each_cycle": {"N": 0.019, "C": 0.0091}}, "simulated_window_up_to_400_°C": {"rev-vdW-DF2": "none", "r²SCAN+rVV10": "none", "optB88-vdW": "none", "RPBE": "none", "agreement": "No functional has one.", "rev-vdW-DF2, if every adsorbate crowds every other": "none", "rev-vdW-DF2, if the steps whose tops weren't found have no barrier": "none", "self-limited growth, without the window's other conditions": {"rev-vdW-DF2": "200 to 250 °C", "r²SCAN+rVV10": "none", "optB88-vdW": "175 to 225 °C", "RPBE": "none"}}}